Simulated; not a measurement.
{"step": "SiHF* → SiH* + F*", "face": "CoSi₂(111)", "about": "Part of a network of reactions for the thermal atomic layer deposition of CoSi2 on itself. The slab was cut from the crystal at rev-vdW-DF2's lattice (a = 5.349 Å), and is 10.7 Å thick, with its lowest 50% of atoms held and Si outermost. In rev-vdW-DF2 it had the lowest surface energy of 18 endings of 9 low-index faces that aren't polar, each in its smallest cell, at chemical potentials midway between those of the film's equilibria with its two neighbouring solids. In rev-vdW-DF2's tests of this slab with Cl, CO and an adatom, a finer k-mesh than the energies' moved an energy of adsorption by up to 0.02 eV (1.6%), a wider cell (where the site was the same) by 0.01 eV (1.2%), and more held layers by 0.09 eV (7.5%), where the percentages are of those energies' mean size.", "method": "Plane-wave PAW DFT in our DFT code. rev-vdW-DF2 made the structures and vibrations, from starts that learned potentials proposed, and r²SCAN+rVV10, optB88-vdW and RPBE are single points on those structures. optB88-vdW is close kin to rev-vdW-DF2, so their agreement shows little, and RPBE has no dispersion, so it binds large fragments too weakly. A star marks what is adsorbed. Each fragment is alone in its cell on a clean face, where a film that grows is crowded and rough. Energies are electronic, with no zero-point energy unless they say so. The slab is Co36Si72, with its lowest 54 atoms held, in a cell of 1.12 nm² by 27.5 Å, with a dipole correction. Its k-mesh is 2×2 shifted for structures and 3×3 shifted for energies, which are extrapolated from a Gaussian smearing of 0.2 eV. Each energy had a search for lower electronic states. rev-vdW-DF2's also tested for a magnet, and the other methods have spin only where it found one. Wavenumbers are with the slab held still, so by the reduced mass the stretch of a bond to one of its atoms is too low, by up to about half where that atom is much the lighter. Reactants and products are each at their lowest found, and apart, from runs that aren't among those timed here. Atoms count as bonded within 1.22 times the sum of their covalent radii plus 0.1 Å, and hollows of different stacking aren't told apart.", "search": "The learned potential PET-MAD began 18 scans and 40 guesses with the bonds half made, and refined the lowest, which it also tried at 24 other places. Another learned potential climbed from 32 copies of the lowest tops. DFT tried 3 of the lowest paths, and a lower one may exist. Moves between sites and conformers are taken to be faster than the step. One calculator jumped between all these structures, which is the likely cause of any warning on its trajectory's energy.", "known_errors": ["Against 15 barriers of small molecules on Ru, Rh, Ir and NiAl, derived from measurements (three are those of functionals that match molecular beams, one of them RPBE), the mean absolute error was 0.41 eV (46% of the mean size) in rev-vdW-DF2, 0.50 (55%) in r²SCAN+rVV10, 0.35 (39%) in optB88-vdW and 0.16 (18%) in RPBE. On average rev-vdW-DF2 put the 7 from the gas 0.56 eV (77%) too low, the 5 splittings on the surface 0.29 eV (31%) too low and the 3 recombinations 0.28 eV (22%) too high. In rev-vdW-DF2, 29 differences between them of over 0.2 eV (0.87 on average) were 58% off, and 86% had the right sign. So rev-vdW-DF2 missed our pass mark (0.2 eV and 25%, with differences under 50% off and 85% right in sign). RPBE met it. Trends between faces are barely tested. No measured case had a halogen, a precursor or a large ligand, or was on Mo or a silicide.", "A random 162 steps were searched again on PET-MAD alone, about three times as hard and from another seed. In rev-vdW-DF2 its top was over 0.1 eV lower (about 14% of a typical barrier) in 24, and that much higher in 11. Only 10 of the lower ones were converged saddles that lead to the products, and those were at most 0.5 eV lower.", "As a test of the program alone, VASP made r²SCAN+rVV10 single points on the same structures for 1099 steps of smaller fragments without spin. Its barriers differed from our DFT code's by a mean 0.004 eV (0.6% of their mean size), and by at most 0.03."], "outcome": "The top is a saddle that was converged on DFT's forces, with a negative curvature along its mode. DFT relaxations from its two sides gave the structures before and after it. Those could stop at 0.05 eV/Å, so either may be a shelf and no true minimum.", "top_above_the_reactants_eV": {"rev-vdW-DF2": 0.97, "r²SCAN+rVV10": 1.05, "optB88-vdW": 0.97, "RPBE": 1.04, "range": "0.08 eV, 8% of their mean size (0.08 eV without RPBE)"}, "reaction_energy_eV": {"rev-vdW-DF2": 0.18, "r²SCAN+rVV10": 0.01, "optB88-vdW": 0.29, "RPBE": 0.07, "range": "0.28 eV, 204% of their mean size (0.28 eV without RPBE)", "signs": "too near zero to tell"}, "rates": {"about": "By transition-state theory, at kT/h over the highest in free energy of the top and the two sides, with no tunnelling, diffusion or count of equivalent paths. Where two fragments meet, a constant is per site, and is to be multiplied by both coverages. The adsorbate's atoms vibrate harmonically on a rigid slab, with imaginary modes and those under 50 cm⁻¹ raised to that, which understates the entropy of what is loosely bound.", "°C": [200, 300, 400], "forward": {"rev-vdW-DF2_zero_point_change_to_the_top_eV": -0.05, "rev-vdW-DF2_prefactor_over_the_top_at_300_°C_per_s": "2.2e+12", "log10_rate_constant_per_s": {"rev-vdW-DF2": [2.4, 4.2, 5.4], "r²SCAN+rVV10": [1.5, 3.5, 4.8], "optB88-vdW": [2.4, 4.2, 5.4], "RPBE": [1.7, 3.6, 4.9], "range": [0.9, 0.7, 0.6], "range_without_RPBE": [0.9, 0.7, 0.6]}}, "backward": {"rev-vdW-DF2_zero_point_change_to_the_top_eV": -0.03, "rev-vdW-DF2_prefactor_over_the_top_at_300_°C_per_s": "7.4e+12", "log10_rate_constant_per_s": {"rev-vdW-DF2": [4.8, 6.2, 7.2], "r²SCAN+rVV10": [2.0, 3.9, 5.3], "optB88-vdW": [5.9, 7.2, 8.0], "RPBE": [2.8, 4.6, 5.8], "range": [3.9, 3.3, 2.7], "range_without_RPBE": [3.9, 3.3, 2.7]}}}, "in_rev-vdW-DF2": {"apart": {"SiHF*": "Si to 1 Co and 2 Si", "F*": "F to 1 Si", "SiH*": "Si to 3 Co and 4 Si"}, "along_the_path": {"before": {"eV_against_the_top_on_the_structures_mesh": -0.95, "parting_F1–Si2_Å": 1.61, "bonded": "Si to 1 Co and 2 Si"}, "top": {"eV_against_the_top_on_the_structures_mesh": 0.0, "parting_F1–Si2_Å": 2.32, "bonded": "F to 1 Si; Si to 1 Co and 3 Si"}, "after": {"eV_against_the_top_on_the_structures_mesh": -0.18, "parting_F1–Si2_Å": 3.13, "bonded": "F to 1 Si; Si to 1 Co and 2 Si"}}, "at_the_top": {"bonds_to_the_slab_Å": {"F1–Si(s)": [1.72], "Si2–Co(s)": [2.14], "Si2–Si(s)": [2.39, 2.58, 2.88]}, "own_bonds_Å": {"Si2–H3": 1.49}, "bader_charge_e": -0.45, "bader_charges_e": {"F1": -0.87, "Si2": 1.0, "H3": -0.58}, "work_function_eV": {"clean": 5.15, "with_it": 4.92}, "d_band_centre_of_the_bonded_atoms_when_clean_eV": -1.26, "largest_move_of_a_slab_atom_Å": 0.14, "wavenumbers_cm-1": "163i 105 134 181 358 385 444 554 2145", "structure_Å": "F1 0.00 0.00 1.77; Si2 1.99 1.14 1.41; H3 1.95 1.40 2.87; Si(s) -0.28 -0.04 0.07; Co(s) 1.60 1.09 -0.70; Si(s) 1.65 3.32 0.07; Si(s) 3.61 -0.05 0.12"}}, "run_times": ["a search for a fragment's poses with the learned potential PET-MAD (111 atoms): 247 s on 16 vCPUs (AMD EPYC).", "a search for a step's saddles with the learned potential PET-MAD (111 atoms): 1,069 s on 16 vCPUs (AMD EPYC).", "rev-vdW-DF2 search for a saddle and its ends in our DFT code, with the learned potential PET-MAD choosing the steps, 2 runs (111 atoms): 1,149 to 2,834 s each on 16 vCPUs (AMD EPYC, Intel Xeon).", "rev-vdW-DF2 relaxation of a slab in our DFT code (108 atoms): 32 s on 16 vCPUs (AMD EPYC).", "rev-vdW-DF2 single point on a slab in our DFT code, with a search for lower electronic states, 3 runs (108 to 111 atoms): 19 to 481 s each on 16 vCPUs (AMD EPYC).", "r²SCAN+rVV10 single point on a slab in our DFT code, with a search for lower electronic states, 2 runs (108 to 111 atoms): 115 to 438 s each on 16 vCPUs (AMD EPYC, Intel Xeon).", "optB88-vdW single point on a slab in our DFT code, with a search for lower electronic states, 2 runs (108 to 111 atoms): 45 to 150 s each on 16 vCPUs (AMD EPYC).", "RPBE single point on a slab in our DFT code, with a search for lower electronic states, 2 runs (108 to 111 atoms): 34 to 42 s each on 16 vCPUs (AMD EPYC).", "searches for saddles and their ends with a learned potential, and not DFT (111 atoms): 6 s on one shared H100.", "rev-vdW-DF2 force constants of an adsorbate by finite differences in our DFT code (111 atoms): 269 s on 16 vCPUs (AMD EPYC)."]}